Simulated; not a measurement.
{"formula": "Ge0.629Pb0.371Te", "space_group": "R3m", "property": "random alloy", "of": {"alloy": "Ge1-xPbxTe", "x": 0.371}, "method": {"name": "r²SCAN+rVV10 on a special quasirandom cell of 70 atoms, at 0 K and without the entropy of mixing; the gap is HSE06's without spin–orbit coupling, self-consistent on one k-point, plus what a dense mesh adds in the end members, and with degenerate band edges averaged", "program": "Our DFT code, and icet 4.0 for the arrangement", "known_error": "In our tests on 56 compounds of Tl, Pb or Bi, HSE06 without spin–orbit coupling missed the measured gap by 0.5 eV on average, and was usually too wide; in 15 alloys, mostly of tetrahedral semiconductors, its bowing was 0.2 eV off on average."}, "notes": ["A point with no name holds a band edge of an end member, and in the alloy may lie on a valley's slope.", "The distances are means over each shared site's 6 nearest atoms.", "The formation energy is relative to diamond Ge, fcc Pb and trigonal Te.", "Our list of phases has no other structure of this formula, so none was compared.", "Coordinates of k are in the reciprocal axes of the conventional cell."], "structure": {"cell": {"a": 4.331, "c": 11.198}, "sites": [[{"Ge": 0.629, "Pb": 0.371}, "3a", 0, 0, 0], ["Te", "3a", 0, 0, 0.4697]], "relaxed_in": "r²SCAN+rVV10", "starting_structure": "one between the relaxed GeTe and PbTe, both begun in the structure of GeTe, which is a calculated one from the Materials Project"}, "values": {"band_gap_eV": 1.03, "band_gap_with_spin_orbit_eV": null, "gap_type": "indirect", "valence_top_at": "near k = (0.17, 0, 0.76)", "conduction_bottom_at": "zone-boundary point k = (0.5, 0, 0.5)", "least_direct_gap_eV": 1.21, "gaps_to_the_conduction_edge_at_other_points_eV": {"near k = (0.37, 0, 0.44)": 1.25, "zone-boundary point k = (0, 0, 1.5)": 1.52}, "bowing_at_this_x_eV": -0.33, "end_members_gaps_in_this_structure_eV": {"GeTe": 0.72, "PbTe": 1.15}, "mixing_energy_meV_per_atom": 31.7, "interaction_parameter_eV_per_shared_site": 0.271, "formation_energy_eV_per_atom": -0.178, "density_g_per_cm3": 6.85, "volume_Å3_per_atom": 30.32, "volume_above_vegards_law_percent": 2.3, "mean_nearest_neighbour_distances_Å": {"Ge–Te": 3.09, "Pb–Te": 3.22}}, "ground_state": {"method": "r²SCAN+rVV10", "program": "our DFT code", "energy_above_hull_meV_per_atom": 47}, "repeats": [{"of": "a random alloy's supercell", "report": ["Where the record gives no value, any figure that this repeat has for it isn't a value either.", "VASP and our DFT code each calculated the alloy's cell and its end members' again in r²SCAN+rVV10, with the atoms held. The cell had fewer k-points than for its values, whose error the two codes share.", "VASP's mixing energy is 0.0 meV per atom lower, and its forces on the cell differ by up to 0.02 eV/Å.", "On those k-points the cell's gap is 0.85 eV in VASP, and 0.85 in our DFT code. HSE06 wasn't repeated."], "run_times": {"this_calculation": ["Our DFT code, r²SCAN+rVV10 single point with band energies (70 atoms, 1 k-point, bands at 2 k-points): 29 s on 16 vCPUs (AMD EPYC).", "Our DFT code, r²SCAN+rVV10 single point with band energies, 2 runs (2 atoms, bands at 2 k-points): 6 s (9×9×9 k-mesh) and 6 s (8×8×8 k-mesh) on 4 vCPUs (AMD EPYC)."]}}], "notes_on_the_results": {"notes": ["The gap with spin–orbit coupling has no value, since the coupling may have inverted r²SCAN+rVV10's bands, whose gap is 0.86 eV without it. Taken as it stands, the coupling's change of −0.34 eV would give 0.69 eV.", "The bowing is of the gap from near k = (0.17, 0, 0.76) to zone-boundary point k = (0.5, 0, 0.5), which is 0.72 eV in GeTe and 1.34 in PbTe.", "Among measured and predicted phases the hull is of GeTe (R-3m) and PbTe (Fm-3m), and lies 15 meV per atom below the end members in this structure, from which the mixing energy is taken.", "The structure is the supercell's average, in GeTe's symmetry, and the atoms lie up to 0.35 Å from its sites. A learned potential took the relaxation's first steps, and DFT finished it."]}, "run_times": {"this_property": ["Our DFT code, r²SCAN+rVV10 single point, 6 runs (2 atoms): from 4 s (196 k-points, spin-polarised) to 11 s (280 k-points) on 4 vCPUs, summing to 43 s.", "Our DFT code, r²SCAN+rVV10 relaxation, 6 runs (2 atoms): from 7 s (7×7×7 k-mesh, 8 steps) to 12 s (8×8×8 k-mesh, 4 steps) on 4 vCPUs, summing to 53 s.", "Our DFT code, r²SCAN+rVV10 relaxation (70 atoms, 2×2×2 k-mesh, 5 steps): 2.5 min on 16 vCPUs (AMD EPYC).", "Our DFT code, r²SCAN+rVV10 single point with band energies, 7 runs (2 atoms): from 6 s (5×5×5 k-mesh, bands at 32 k-points) to 11 s (432 k-points, bands at 249 k-points) on 4 vCPUs, summing to 53 s.", "Our DFT code, r²SCAN+rVV10 single point with band energies (70 atoms, 1 k-point, bands at 10 k-points): 92 s on 16 vCPUs (AMD EPYC).", "Our DFT code, r²SCAN+rVV10+SOC single point with band energies, 3 runs (2 atoms): from 8 s (6×6×6 k-mesh, bands at 10 k-points) to 11 s (35 k-points, bands at 5 k-points) on 4 vCPUs, summing to 28 s.", "Our DFT code, r²SCAN+rVV10+SOC single point with band energies (70 atoms, 1 k-point, bands at 2 k-points): 2.2 min on 16 vCPUs (AMD EPYC).", "The learned potential PET-MAD, first guess at the structure, which DFT may not use (2 atoms): 13 s on 4 vCPUs (AMD EPYC).", "The learned potential PET-MAD, relaxations of the shaken end members, with the choice of their supercell (70 atoms): 44 s on 4 vCPUs (Intel Xeon).", "Our DFT code, HSE06 single point with band energies, 4 runs (2 atoms, bands at 5 k-points): from 9 s (35 k-points) to 14 s (7×7×7 k-mesh) on 16 vCPUs (AMD EPYC), summing to 46 s.", "icet and the learned potential PET-MAD, search for a special quasirandom structure, and its relaxation to start DFT from (70 atoms): 38 s on 4 vCPUs (Intel Xeon).", "Our DFT code, HSE06 single point with unfolded bands (70 atoms, 1 k-point, bands at 4 k-points): 24 min on 32 vCPUs (AMD EPYC).", "Together these used 15 vCPU-hours.", "Of these, the runs added for a random alloy's supercell (methods run: r²SCAN+rVV10, a learned potential, HSE06, r²SCAN+rVV10+SOC) used 15 vCPU-hours.", "A calculation may also rest on runs that weren't added for it.", "Its runs, timed or not, include those on its pure end members."]}}